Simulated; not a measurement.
{"formula": "MgMn2F6", "space_group": "P4_2/mnm", "property": "Bader charges", "method": {"name": "r²SCAN+U (U = 1.7 eV on Mn), with Bader's analysis of the density", "program": "our DFT code", "known_error": "In our tests on over 100 crystals, our DFT code's and VASP's mean charges of an element differed by 0.01 e in the median, and by about 0.3 e at most, in perchlorates, where our DFT code's match a calculation with all the electrons."}, "notes": ["A Bader charge is not an oxidation state: in a salt it's usually smaller, and in an alloy it also counts how the atoms share the space.", "Our own script averages the atoms' charges, and gives any maximum of the density on a bond between two like atoms of a non-metal or metalloid to those atoms.", "The remaining notes are on the crystal's structure and ground state.", "In our tests on five chlorides and bromides, the gap in r²SCAN with a U was up to 1.5 eV too narrow. We have tested no fluoride, whose gap may be several eV too narrow.", "r²SCAN+U can choose the wrong magnetic order, or give one to a crystal that really has none."], "values": {"mean_charges_e": {"Mg": 1.8, "Mn": 1.66, "F": -0.85}, "mean_basin_volumes_Å3": {"Mg": 4.5, "Mn": 10.1, "F": 14.5}}, "structure": {"cell": {"a": 4.803, "c": 9.665}, "sites": [["Mg", "2a", 0, 0, 0], ["Mn", "4e", 0, 0, 0.3338], ["F", "4f", 0.2934, 0.2934, 0], ["F", "8j", 0.3091, 0.3091, 0.3423]], "relaxed_in": "r²SCAN+U (U = 1.7 eV on Mn)", "starting_structure": "a guess, made by putting other elements into another crystal's structure, and relaxing or resizing it with learned potentials"}, "ground_state": {"method": "r²SCAN+U", "program": "our DFT code", "energy_above_hull_meV_per_atom": 6, "magnetic_order": "antiferromagnetic"}, "run_times": {"this_property": ["Our DFT code, r²SCAN+U single point with Bader charges (18 atoms, 192 k-points, spin-polarised): 23 s on 16 vCPUs (AMD EPYC)."]}}